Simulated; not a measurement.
{"formula": "C5H11N", "space_group": "P2_1/c", "property": "orbital make-up of the electronic states", "method": {"name": "r²SCAN+rVV10, with Löwdin's projections of the states", "program": "our DFT code", "known_error": "In our tests on 61 crystals, our DFT code and VASP agreed within 0.05 eV on a centre and 1 point on a share nine times in ten, but another choice of orbitals often changes a share by 10 to 60% of itself, and typically moves a centre by 0.1 eV, or by 0.3 for an early metal's d and 0.7 for a metal's p."}, "notes": ["Our DFT code projects the states on free atoms' orbitals, made orthogonal by Löwdin's method, and our own script averages over energy, so counts and shares are approximate.", "A shell's centre is the mean energy of the middle 80% of its filled states, over all its element's atoms, and its marks are the means around their 10% and 90% points. Its count includes its share of the bonds, so a formally empty shell has one too.", "Energies are from the valence-band top, and states are counted down to −12 eV. A shell may have gaps between its marks, so its centre is a mean and needn't be a level. Weight in a distant band can pull a mark far out, and the centre too.", "The shares of the highest filled and the lowest empty state are means over any states that are degenerate with them. Those within 0.3 eV can differ, since a flatter band nearby can outweigh that state.", "The rest of the states lies in shells that aren't named, such as most elements' outer s, or in no orbital, as between the atoms.", "The remaining notes are on the crystal's structure and ground state.", "In a crystal of molecules, the gap in r²SCAN+rVV10 was typically 35 to 45% narrower than by G₀W₀ in our tests."], "caution": "Some of these results are doubtful; see the notes after them.", "structure": {"cell": {"a": 8.441, "b": 5.137, "c": 11.781, "beta": 97.21}, "sites": [["C", "4e", 0.1297, 0.1654, 0.1215], ["C", "4e", 0.1836, 0.1663, 0.2502], ["C", "4e", 0.2671, 0.5882, 0.7874], ["C", "4e", 0.2707, 0.1038, 0.0566], ["C", "4e", 0.3487, 0.6503, 0.6003], ["H", "4e", 0.0375, 0.0161, 0.1016], ["H", "4e", 0.0747, 0.1482, 0.5938], ["H", "4e", 0.0818, 0.196, 0.2977], ["H", "4e", 0.1789, 0.7481, 0.7751], ["H", "4e", 0.2327, 0.0898, 0.9646], ["H", "4e", 0.2671, 0.1724, 0.7712], ["H", "4e", 0.2613, 0.6905, 0.0801], ["H", "4e", 0.3122, 0.5823, 0.8787], ["H", "4e", 0.3589, 0.2612, 0.07], ["H", "4e", 0.4526, 0.695, 0.5567], ["H", "4e", 0.4597, 0.6984, 0.2491], ["N", "4e", 0.4012, 0.6329, 0.7228]], "relaxed_in": "r²SCAN+rVV10", "starting_structure": "a measured one from the Crystallography Open Database"}, "values": {"filled_shells": {"C 2p": {"electrons_per_atom": 3.1, "centre_eV": -5.12, "lower_mark_eV": -9.3, "upper_mark_eV": -2.6}, "H 1s": {"electrons_per_atom": 0.7, "centre_eV": -5.51, "lower_mark_eV": -10.5, "upper_mark_eV": -2.4}, "N 2p": {"electrons_per_atom": 3.9, "centre_eV": -4.08, "lower_mark_eV": -9.3, "upper_mark_eV": -0.2}}, "shares_within_0.3_eV_of_the_valence_band_top_percent": {"N 2p": 71, "H 1s": 15, "C 2p": 8, "the rest": 6}, "shares_within_0.3_eV_of_the_conduction_band_bottom_percent": {"H 1s": 47, "C 2p": 14, "N 2p": 1, "the rest": 37}, "shares_of_the_highest_filled_state_percent": {"N 2p": 73, "H 1s": 13, "C 2p": 8, "the rest": 5}, "shares_of_the_lowest_empty_state_percent": {"H 1s": 48, "C 2p": 14, "N 2p": 2, "the rest": 36}}, "ground_state": {"method": "r²SCAN+rVV10", "program": "our DFT code", "energy_above_hull_meV_per_atom": 78, "magnetic_order": "none"}, "notes_on_the_results": {"notes": ["What a shell has below the lowest energy that is counted, as in the 2s bands of N, O and F, is left out, so its count can be short. That limit may run through a band here, so the marks and centres of H 1s may depend on it.", "The remaining notes are on the crystal's structure and ground state.", "Its volume ends 7% smaller than in the measured structure from which it began. The calculation leaves out thermal and zero-point expansion."]}, "run_times": {"this_property": ["Our DFT code, r²SCAN+rVV10 single point with density of states (68 atoms, 45 k-points, 385-point k-mesh for the density of states): 67 s on 16 vCPUs (AMD EPYC)."]}}